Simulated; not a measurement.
{"property": "adsorption energy", "adsorbate": "GaCl3", "adsorbate_name": "gallium trichloride", "adsorbate_formula": "Cl3Ga", "surface": "Ru(0001), with a quarter layer of O in hcp hollows (2×2)", "series": ["Adsorption of compounds of Ga on Ru(0001), with a quarter layer of O in hcp hollows (2×2), changing the ligands", "Adsorption of the compounds MCl3 on Ru(0001), with a quarter layer of O in hcp hollows (2×2), changing the central atom M", "Adsorption of GaCl3 on the metals, nitrides and oxides that meet in selective deposition, changing the surface", "Adsorption of GaCl3 on Ru(0001), changing how the surface is ended"], "definition": "The energy of the slab with one adsorbate, less those of the relaxed clean slab and the free adsorbate, so that a negative one means binding. It has no zero-point, thermal or spin–orbit term.", "method": "Plane-wave PAW DFT, with a dipole correction and Gaussian smearing of 0.2 eV, extrapolated to none. r²SCAN+rVV10 relaxed the slabs at a cutoff of 570 eV with a shifted 2×2 mesh, and their energies are single points with a shifted 3×3 mesh. rev-vdW-DF2 and vdW-DF2 each relaxed the lowest structure and its references again, with no search of its own (so a looser form may be lower in it) and with the slab scaled to its own lattice, at 510 eV (570 for vdW-DF2). The free adsorbate is in a box, at Γ with 0.01 eV of smearing. The DFT code's cutoffs are the middle of a smooth edge, and its single points have its search for lower electronic states. The slab's runs have no spin.", "slab": "The slab was cut from the bulk crystal, with 4 atomic layers. The lowest 2 are held at the bulk's places. Its cell has 64 Ru and 4 O, and one adsorbate on one side, which is 0.99 per nm².", "search": "The learned potential PET-MAD with D3 and another learned potential proposed poses from 208 starts and 48 further moves. DFT took a few steps in 12 trials, and went on to relax 6. The search was for the whole molecule, and didn't look for its reactions, whose products may lie much lower. Starts were put in contact, so a barrier may lie between the gas and a structure here.", "known_errors": "This sort of face wasn't checked against measurements. On others r²SCAN+rVV10 mostly bound small adsorbates too strongly, with mean errors of 23% for atoms, radicals and CO on bare metals, 31% for other molecules there and 41% on bare conducting compounds. Against the RPA on its own structures, on Cu, Ru, Mo and TiN, r²SCAN+rVV10 bound molecules more strongly by 0.42 eV on average (44%, in 38 cases), and atoms and radicals by 0.45 eV (12%, in 17). rev-vdW-DF2 did so by 21% and 13%. In 70 random cases, two searches that were at least as thorough as this one differed by over 0.05 eV in five (by up to 1.2 eV, or about 50%), and in a sixth only one of them found a minimum with the molecule whole. So a lower structure is missed in a few per cent or more. In 25 cases, 1.3 to 2 times the area moved the energy by 0.02 eV on average (1%), and 0.19 at most. On ten metallic faces two more held layers moved CO's and O's energies by 0.06 eV on average (2%), and by 0.13 at most.", "notes": ["The energies count from a single molecule, but its vapour can be largely dimers or larger clusters, from which it would bind less strongly."], "adsorption_energy_eV": {"r²SCAN+rVV10": -2.11, "rev-vdW-DF2": -1.74, "vdW-DF2": -1.49}, "agreement": "The 3 functionals agree on the sign. They span 0.62 eV, or 29% of r²SCAN+rVV10's value.", "lower_product_from_another_start": {"about": "So in r²SCAN+rVV10 the whole adsorbate is at best metastable. The barrier to this wasn't calculated and may be high, and other products may lie lower.", "binding": "It is split into ClGa (bonded to the surface's Ru) and 2 × Cl (bonded to the surface's Ru). Within the adsorbate 2 Ga–Cl bonds opened.", "energy_from_the_same_zero_eV": {"r²SCAN+rVV10": -2.76, "rev-vdW-DF2": -2.56, "vdW-DF2": -1.66}}, "log10_of_the_desorption_rate_per_s": {"about": "Only an estimate, which takes the binding energy for the barrier. Its prefactor of 1e16 per second is assumed, and could be off by two or three powers of ten. Each 0.1 eV of error in the energy is about another, and r²SCAN+rVV10 mostly binds too strongly, so the true rate is probably higher, and may lie outside the range. A reaction may come first.", "150 °C": {"r²SCAN+rVV10": -9, "range_over_the_functionals": [-9, -2]}, "300 °C": {"r²SCAN+rVV10": -3, "range_over_the_functionals": [-3, 3]}}, "in_r²SCAN+rVV10": {"geometry": {"about": "A bond here is a distance within 0.4 Å of the sum of two covalent radii, or 0.3 Å with H.", "binding": "1 of its Cl is bonded to 1 Ru of the surface; its Ga is bonded to 1 O of the surface.", "bonds_to_the_surface": {"adsorbate Cl (which had bonds to 1 Ga) to surface Ru": {"ang": [2.48], "bond_index_ICOBI": [0.29]}, "adsorbate Ga (which had bonds to 3 Cl) to surface O (which had bonds to 3 Ru)": {"ang": [1.9], "bond_index_ICOBI": [0.52]}}, "height_of_its_lowest_Cl_over_the_outermost_O_ang": 1.28, "its_most_changed_bonds_free_and_adsorbed_ang": {"Ga–Cl": [[2.1, 2.287], [2.1, 2.129], [2.1, 2.123]]}, "angles_free_and_adsorbed_deg": {"at its bonded Ga": [[120.0, 120.0, 120.0], [110.0, 110.1, 124.2]]}, "largest_move_in_the_slab_but_for_H_ang": {"O": 0.13}, "shortest_distance_to_its_periodic_images_ang": 7.04}, "parts_of_the_energy_eV": {"straining_the_slab": 0.18, "straining_the_adsorbate": 0.59, "joining_the_two_in_those_shapes": -2.88}, "rVV10's_term_within_the_whole_eV": -0.5, "bader_charges_e": {"net_on_the_adsorbate's_atoms": 0.02, "at_its_closest_bonds_before_and_after": {"adsorbate Cl (which had bonds to 1 Ga)": [-0.54, -0.55], "surface Ru": [-0.01, 0.1], "adsorbate Ga (which had bonds to 3 Cl)": [1.61, 1.71], "surface O (which had bonds to 3 Ru)": [-0.93, -1.13]}}, "dipole_of_the_free_adsorbate_debye": 0.0, "work_function_clean_and_covered_eV": [5.29, 5.77], "d_band_centre_of_the_clean_site_from_the_fermi_level_eV": {"Ru": -1.64}, "vibrations": {"about": "Harmonic and unscaled. The slab is fixed but for atoms bonded to the adsorbate (unless 6.5 or more times as heavy as their partner), so some modes are partly the slab's. The zero-point change is with all of it fixed. The adsorbed list has only modes with over 12% of their kinetic energy on the adsorbate, so it may lack the Ga–O stretching against the surface, in which mostly the slab's lighter atom moves. Modes against the surface are rough, and those under 100 cm⁻¹ aren't listed.", "free_per_cm": [464, 464, 378, 138, 125, 125], "adsorbed_per_cm": [444, 389, 377, 284, 246, 185, 156, 122, 120], "change_of_zero_point_energy_on_adsorption_eV": 0.02}, "other_relaxed_structures": [{"binding": "Its Ga is bonded to 1 O of the surface; 2 of its Cl are each bonded to 1 Ru of the surface.", "closest_bonds": ["adsorbate Ga (which had bonds to 3 Cl) to surface O (which had bonds to 3 Ru), 1.85 Å", "adsorbate Cl (which had bonds to 1 Ga) to surface Ru, 2.64 Å"], "energy_from_the_same_zero_eV": -2.07}], "structure": {"about": "In Å, from the slab's nearest atom, with z along the outward normal.", "cell_ang": [[10.788, 0.0, 0.0], [-5.394, 9.343, 0.0], [0.0, 0.0, 28.0]], "adsorbate": ["Ga 0.59 0.42 1.75", "Cl 1.02 -1.43 2.70", "Cl 2.54 1.48 1.18", "Cl -0.81 1.84 2.49"], "nearest_atoms_of_the_slab": ["O 0.00 0.00 0.00", "Ru 2.63 1.52 -1.30", "Ru -0.06 1.63 -1.29", "Ru 1.39 -0.86 -1.28", "O 2.65 4.66 -0.14", "O 5.35 -0.03 -0.14", "Ru 1.22 3.84 -1.26", "Ru 3.92 -0.85 -1.26", "Ru 4.09 3.83 -1.25", "Ru 5.36 1.63 -1.25", "Ru -1.47 -0.84 -1.25"]}}, "as_the_other_functionals_relaxed_it": {"rev-vdW-DF2": {"lattice_longer_by_percent": 0.5, "bond_from_its_Cl_to_Ru_ang": 2.47}, "vdW-DF2": {"lattice_longer_by_percent": 3.6, "binding": "Its Ga is bonded to 1 O of the surface; 1 of its Cl is bonded to 1 Ru of the surface.", "bond_from_its_Ga_to_O_ang": 1.97}}, "orbital_levels_from_the_vacuum_eV": {"about": "An empty level within 1.2 eV of the vacuum is left out.", "r²SCAN+rVV10": {"free_adsorbate": {"highest_filled": -8.37, "lowest_empty": -2.71}}}, "runs_below": "They are those on the slab with its adsorbate, and any that ran out of memory. The references' had like inputs, and are left out with their warnings. The first steps were stopped after six on purpose, which the DFT code can call a failure.", "run_times": ["relaxations with a learned potential, and not DFT (72 atoms): 22 s on one shared H100.", "search for poses with the learned potential PET-MAD-S 1.6.0 and D3 (72 atoms): 937 s on 16 vCPUs (AMD EPYC).", "r²SCAN+rVV10 first steps from several poses in the DFT code, 4 runs (72 atoms): 401 to 808 s each on 8 vCPUs (AMD EPYC).", "r²SCAN+rVV10 relaxation, 3 runs (72 atoms): 229 to 472 s each on 8 vCPUs (Intel Xeon).", "r²SCAN+rVV10 forces at displaced structures, for vibrations, in the DFT code (72 atoms): 2,914 s on 8 vCPUs (AMD EPYC).", "r²SCAN+rVV10 single point, 4 runs (72 atoms): 423 to 1,563 s each on 8 vCPUs (AMD EPYC, Intel Xeon).", "rev-vdW-DF2 relaxation, 2 runs (72 atoms): 264 to 368 s each on 8 vCPUs (Intel Xeon).", "rev-vdW-DF2 single point, 2 runs (72 atoms): 107 to 116 s each on 8 vCPUs (AMD EPYC).", "vdW-DF2 relaxation, 2 runs (72 atoms): 193 to 885 s each on 8 vCPUs (AMD EPYC, Intel Xeon).", "vdW-DF2 single point, 2 runs (72 atoms): 135 to 164 s each on 8 vCPUs (Intel Xeon)."]}